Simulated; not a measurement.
{"series": "XPS lines: the dangling bond left at site 110 in a stack of SiO₂ on Si(001) (model 3), and in stacks of the same bonding, by the stack's biaxial strain", "what_changes": "the stack's biaxial strain. The atom with the hole differs too, as each member says", "about": "These values are gathered from the members' own records, and the series may have further members that aren't given here. A pair of members is compared in the methods that have both. The methods disagree on it if two put it in opposite orders, each by more than any stated margin, and it's otherwise too close to tell if one is within that margin. Signs are counted likewise. A percentage is null where the mean size is within the margin. Agreement between methods doesn't show that they're right.", "quantities": [{"quantity": "the change that the defect makes in an atom's O 1s binding energy, in eV, with the defect in charge 0", "methods_and_checks": ["XPS binding energies by ΔSCF in VASP 6.6.1, with plane waves to 420 eV and PAW potentials, in the screened hybrid HSE06, the meta-GGA r²SCAN and the GGA PBEsol, each self-consistent. A binding energy is the total energy with one core electron taken from one atom, less the ground state's, with the atoms held. The valence electrons relax about the hole. The hole is spherical and has no spin, and the other core electrons are frozen, so there are no multiplets, spin–orbit splittings, satellites or widths. The structures were relaxed beforehand in our DFT code's HSE06. The runs have the one k-point (¼, ¼, ¼). The electron leaves the cell, and the hole's periodic images are removed by this study's own solution of Komsa and Pasquarello's model, with the layers' calculated optical permittivities. That leaves a lone hole at its nearest interface, with the thick layer on each side going on for ever, and with any layer of under 8.5 Å between them as it is. No layer has free carriers. The defect has the lowest form that a search found near its site, from starts that were built by rule or proposed by learned potentials. It's named as it was built, and its bonds show what it became. Only a few of the added and near atoms have a hole. Most near ones were picked for a bond to an added atom or for the largest change of their potential in our DFT code, so they aren't typical. Each charge has the spin that a search for lower electronic states found in our DFT code, and keeps it with the hole. Of the charges that stayed at the defect, those given are up to three that HSE06 has lowest as the Fermi level crosses the gap of Si, with the one at its top, and the neutral one of a bare O vacancy. None under −4 was tried, and those over +4 only for some impurities and added protons. The defect's own images are removed by that model too, with static permittivities, and its cell is lined up with the clean stack at the far atoms. Each binding energy is calculated as a difference from the same line in a gas, and put on an absolute scale by the measured O 1s at 539.9 eV in H₂O (as given in Huang, J. Chem. Theory Comput., 20, 7990, 2024). A shift uses no measured value. The valence edge of Si is its bulk's, at the layer's middle in the clean stack, in each functional's own bands, and a crystal's includes spin–orbit coupling. Its distance from this cell's last filled level is our DFT code's, with r²SCAN's for PBEsol. A measurement from the Fermi level is higher by that level's height over the edge. Against measurements, this study's HSE06 values (r²SCAN's at metals) were off on average by 0.32 eV (28.4%) in 55 shifts of atoms at interfaces or defects (with the right sign in 50 of the 51 of 0.3 eV or more), 0.33 eV (12.1%) in 16 shifts between layers (with the right sign in 16 of the 16 of 0.3 eV or more) and 0.42 eV (42% of a typical shift of 1 eV) in 38 lines counted from another element's or from a metal's Fermi level. Our marks are 25% with nine right signs in ten for each of the first two groups, and 0.5 eV for the third. By those, the first misses. Without GeO₂'s values, whose miss led us to change Ge's PAW file, the first group was 0.29 eV (26.6%) off, and the first misses. 49 more measured values have no calculated one. A measured peak's assignment to a bonding is itself often inferred, and some were measured on another shell, as Ga's and Ge's 3d. Of the shifts in the first two groups, O's 12 were 0.50 eV (32.1%) off. As a test of the frozen core, HSE06's shifts between gas molecules were set against all-electron ΔSCF in PySCF: O 1s was, on average over 15 shifts, 0.02 eV (1%) off. Each value is one atom's, in one small model, and atoms of one bonding differ by a few tenths of an eV in a glass. The core is frozen but for the hole."], "members": [{"member": "+1.5%: a dangling bond on Si, backed by three Si (built at H110), 0.9 Å into the Si from interface 2: O186, 3.7 Å from the defect's centre, with bonds to two Si", "HSE06": 0.03, "r²SCAN": 0.02, "PBEsol": 0.0}, {"member": "-1.5%: a dangling bond on Si, backed by three Si (built at H110), 0.9 Å into the Si from interface 2: O185, 3.3 Å from the defect's centre, with bonds to two Si", "HSE06": 0.01, "r²SCAN": 0.0, "PBEsol": -0.02}, {"member": "0%: a dangling bond on Si, backed by three Si (built at H110), 0.9 Å into the Si from interface 2: O185, 3.4 Å from the defect's centre, with bonds to two Si", "HSE06": 0.0, "r²SCAN": 0.0, "PBEsol": -0.02}], "agreement": {"margin": 0.1, "all methods": {"on_each_member's_sign": {"agree": 0, "disagree": 0, "too_close_to_tell": 3}, "on_each_pair's_order": {"agree": 0, "disagree": 0, "too_close_to_tell": 3}}, "r²SCAN against HSE06": {"on_each_member's_sign": {"agree": 0, "disagree": 0, "too_close_to_tell": 3}, "on_each_pair's_order": {"agree": 0, "disagree": 0, "too_close_to_tell": 3}, "mean_difference": -0.00667, "mean_absolute_difference_as_percent_of_the_mean_size": null, "mean_absolute_difference_in_changes_between_members_as_percent_of_their_mean_size": null}, "PBEsol against HSE06": {"on_each_member's_sign": {"agree": 0, "disagree": 0, "too_close_to_tell": 3}, "on_each_pair's_order": {"agree": 0, "disagree": 0, "too_close_to_tell": 3}, "mean_difference": -0.0267, "mean_absolute_difference_as_percent_of_the_mean_size": null, "mean_absolute_difference_in_changes_between_members_as_percent_of_their_mean_size": null}}}, {"quantity": "the change that the defect makes in an atom's O 1s binding energy, in eV, with the defect in charge −1", "methods_and_checks": ["XPS binding energies by ΔSCF in VASP 6.6.1, with plane waves to 420 eV and PAW potentials, in the screened hybrid HSE06, the meta-GGA r²SCAN and the GGA PBEsol, each self-consistent. A binding energy is the total energy with one core electron taken from one atom, less the ground state's, with the atoms held. The valence electrons relax about the hole. The hole is spherical and has no spin, and the other core electrons are frozen, so there are no multiplets, spin–orbit splittings, satellites or widths. The structures were relaxed beforehand in our DFT code's HSE06. The runs have the one k-point (¼, ¼, ¼). The electron leaves the cell, and the hole's periodic images are removed by this study's own solution of Komsa and Pasquarello's model, with the layers' calculated optical permittivities. That leaves a lone hole at its nearest interface, with the thick layer on each side going on for ever, and with any layer of under 8.5 Å between them as it is. No layer has free carriers. The defect has the lowest form that a search found near its site, from starts that were built by rule or proposed by learned potentials. It's named as it was built, and its bonds show what it became. Only a few of the added and near atoms have a hole. Most near ones were picked for a bond to an added atom or for the largest change of their potential in our DFT code, so they aren't typical. Each charge has the spin that a search for lower electronic states found in our DFT code, and keeps it with the hole. Of the charges that stayed at the defect, those given are up to three that HSE06 has lowest as the Fermi level crosses the gap of Si, with the one at its top, and the neutral one of a bare O vacancy. None under −4 was tried, and those over +4 only for some impurities and added protons. The defect's own images are removed by that model too, with static permittivities, and its cell is lined up with the clean stack at the far atoms. Each binding energy is calculated as a difference from the same line in a gas, and put on an absolute scale by the measured O 1s at 539.9 eV in H₂O (as given in Huang, J. Chem. Theory Comput., 20, 7990, 2024). A shift uses no measured value. The valence edge of Si is its bulk's, at the layer's middle in the clean stack, in each functional's own bands, and a crystal's includes spin–orbit coupling. Its distance from this cell's last filled level is our DFT code's, with r²SCAN's for PBEsol. A measurement from the Fermi level is higher by that level's height over the edge. Against measurements, this study's HSE06 values (r²SCAN's at metals) were off on average by 0.32 eV (28.4%) in 55 shifts of atoms at interfaces or defects (with the right sign in 50 of the 51 of 0.3 eV or more), 0.33 eV (12.1%) in 16 shifts between layers (with the right sign in 16 of the 16 of 0.3 eV or more) and 0.42 eV (42% of a typical shift of 1 eV) in 38 lines counted from another element's or from a metal's Fermi level. Our marks are 25% with nine right signs in ten for each of the first two groups, and 0.5 eV for the third. By those, the first misses. Without GeO₂'s values, whose miss led us to change Ge's PAW file, the first group was 0.29 eV (26.6%) off, and the first misses. 49 more measured values have no calculated one. A measured peak's assignment to a bonding is itself often inferred, and some were measured on another shell, as Ga's and Ge's 3d. Of the shifts in the first two groups, O's 12 were 0.50 eV (32.1%) off. As a test of the frozen core, HSE06's shifts between gas molecules were set against all-electron ΔSCF in PySCF: O 1s was, on average over 15 shifts, 0.02 eV (1%) off. Each value is one atom's, in one small model, and atoms of one bonding differ by a few tenths of an eV in a glass. The core is frozen but for the hole."], "members": [{"member": "-1.5%: a dangling bond on Si, backed by three Si (built at H110), 0.5 Å into the Si from interface 2: O185, 3.3 Å from the defect's centre, with bonds to two Si", "HSE06": -0.58, "r²SCAN": -0.56, "PBEsol": -0.47}, {"member": "0%: a dangling bond on Si, backed by three Si (built at H110), 0.6 Å into the Si from interface 2: O185, 3.3 Å from the defect's centre, with bonds to two Si", "HSE06": -0.59, "r²SCAN": -0.57, "PBEsol": -0.49}], "agreement": {"margin": 0.1, "all methods": {"on_each_member's_sign": {"agree": 2, "disagree": 0}, "on_each_pair's_order": {"agree": 0, "disagree": 0, "too_close_to_tell": 1}}, "r²SCAN against HSE06": {"on_each_member's_sign": {"agree": 2, "disagree": 0}, "on_each_pair's_order": {"agree": 0, "disagree": 0, "too_close_to_tell": 1}, "mean_difference": 0.02, "mean_absolute_difference_as_percent_of_the_mean_size": 3.4, "mean_absolute_difference_in_changes_between_members_as_percent_of_their_mean_size": null}, "PBEsol against HSE06": {"on_each_member's_sign": {"agree": 2, "disagree": 0}, "on_each_pair's_order": {"agree": 0, "disagree": 0, "too_close_to_tell": 1}, "mean_difference": 0.105, "mean_absolute_difference_as_percent_of_the_mean_size": 17.9, "mean_absolute_difference_in_changes_between_members_as_percent_of_their_mean_size": null}}}, {"quantity": "the change that the defect makes in an atom's Si 2p binding energy, in eV, with the defect in charge −1", "methods_and_checks": ["XPS binding energies by ΔSCF in VASP 6.6.1, with plane waves to 420 eV and PAW potentials, in the screened hybrid HSE06, the meta-GGA r²SCAN and the GGA PBEsol, each self-consistent. A binding energy is the total energy with one core electron taken from one atom, less the ground state's, with the atoms held. The valence electrons relax about the hole. The hole is spherical and has no spin, and the other core electrons are frozen, so there are no multiplets, spin–orbit splittings, satellites or widths. The structures were relaxed beforehand in our DFT code's HSE06. The runs have the one k-point (¼, ¼, ¼). The electron leaves the cell, and the hole's periodic images are removed by this study's own solution of Komsa and Pasquarello's model, with the layers' calculated optical permittivities. That leaves a lone hole at its nearest interface, with the thick layer on each side going on for ever, and with any layer of under 8.5 Å between them as it is. No layer has free carriers. The defect has the lowest form that a search found near its site, from starts that were built by rule or proposed by learned potentials. It's named as it was built, and its bonds show what it became. Only a few of the added and near atoms have a hole. Most near ones were picked for a bond to an added atom or for the largest change of their potential in our DFT code, so they aren't typical. Each charge has the spin that a search for lower electronic states found in our DFT code, and keeps it with the hole. Of the charges that stayed at the defect, those given are up to three that HSE06 has lowest as the Fermi level crosses the gap of Si, with the one at its top, and the neutral one of a bare O vacancy. None under −4 was tried, and those over +4 only for some impurities and added protons. The defect's own images are removed by that model too, with static permittivities, and its cell is lined up with the clean stack at the far atoms. Each binding energy is calculated as a difference from the same line in a gas, and put on an absolute scale by the measured Si 2p at 107.3 eV in SiH₄ (as given in Ozaki, arXiv:1607.05544, 2016). A shift uses no measured value. The valence edge of Si is its bulk's, at the layer's middle in the clean stack, in each functional's own bands, and a crystal's includes spin–orbit coupling. Its distance from this cell's last filled level is our DFT code's, with r²SCAN's for PBEsol. A measurement from the Fermi level is higher by that level's height over the edge. Against measurements, this study's HSE06 values (r²SCAN's at metals) were off on average by 0.32 eV (28.4%) in 55 shifts of atoms at interfaces or defects (with the right sign in 50 of the 51 of 0.3 eV or more), 0.33 eV (12.1%) in 16 shifts between layers (with the right sign in 16 of the 16 of 0.3 eV or more) and 0.42 eV (42% of a typical shift of 1 eV) in 38 lines counted from another element's or from a metal's Fermi level. Our marks are 25% with nine right signs in ten for each of the first two groups, and 0.5 eV for the third. By those, the first misses. Without GeO₂'s values, whose miss led us to change Ge's PAW file, the first group was 0.29 eV (26.6%) off, and the first misses. 49 more measured values have no calculated one. A measured peak's assignment to a bonding is itself often inferred, and some were measured on another shell, as Ga's and Ge's 3d. Of the shifts in the first two groups, Si's 36 were 0.20 eV (10.8%) off. As a test of the frozen core, HSE06's shifts between gas molecules were set against all-electron ΔSCF in PySCF: Si 2p was, on average over 5 shifts, 0.26 eV (12%) too large. Each value is one atom's, in one small model, and atoms of one bonding differ by a few tenths of an eV in a glass. The core is frozen but for the hole."], "members": [{"member": "-1.5%: a dangling bond on Si, backed by three Si (built at H110), 0.5 Å into the Si from interface 2: Si7, 0.0 Å from the defect's centre, with bonds to three Si", "HSE06": -1.56, "r²SCAN": -1.54, "PBEsol": -1.28}, {"member": "0%: a dangling bond on Si, backed by three Si (built at H110), 0.6 Å into the Si from interface 2: Si7, 0.0 Å from the defect's centre, with bonds to three Si", "HSE06": -1.58, "r²SCAN": -1.55, "PBEsol": -1.29}], "agreement": {"margin": 0.1, "all methods": {"on_each_member's_sign": {"agree": 2, "disagree": 0}, "on_each_pair's_order": {"agree": 0, "disagree": 0, "too_close_to_tell": 1}}, "r²SCAN against HSE06": {"on_each_member's_sign": {"agree": 2, "disagree": 0}, "on_each_pair's_order": {"agree": 0, "disagree": 0, "too_close_to_tell": 1}, "mean_difference": 0.025, "mean_absolute_difference_as_percent_of_the_mean_size": 1.6, "mean_absolute_difference_in_changes_between_members_as_percent_of_their_mean_size": null}, "PBEsol against HSE06": {"on_each_member's_sign": {"agree": 2, "disagree": 0}, "on_each_pair's_order": {"agree": 0, "disagree": 0, "too_close_to_tell": 1}, "mean_difference": 0.285, "mean_absolute_difference_as_percent_of_the_mean_size": 18.2, "mean_absolute_difference_in_changes_between_members_as_percent_of_their_mean_size": null}}}]}